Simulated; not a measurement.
{"formula": "HfFe3Ge2", "space_group": "P6_3/mmc", "property": "altermagnetism and spin splitting", "method": {"name": "r²SCAN", "program": "dft", "known_error": "Its classing of a given order agreed with a second analysis for all 137 antiferromagnets in our tests, and r²SCAN overstated the largest splitting by 40% in the one metal that we set against photoemission (Yang et al., arXiv:2405.12575)."}, "notes": ["In the calculated order, spins are parallel out to 4.00 Å, and opposed in all of the Fe2–Fe2 pairs at 4.32 Å and in none of the Fe1–Fe2 pairs at 4.71 Å. An element's sites are numbered as they come in the structure. The real crystal's pattern can be another.", "The remaining notes are on the crystal's structure and ground state.", "r²SCAN puts the magnetic metals Cr, Fe and Co too low in energy beside many of their compounds, so one that has been made can seem unstable, most of all where that element is among its competing phases.", "r²SCAN can give a metal moments that are too large, or that the real one lacks, and can choose the wrong order."], "values": {"is_altermagnet": true, "largest_spin_moment_within_a_sphere_μB": 2.8, "wave_type": "g", "mean_splitting_in_the_top_1_eV_of_filled_states_eV": 0.053, "mean_splitting_in_the_bottom_1_eV_of_empty_states_eV": 0.074, "largest_splitting_in_those_filled_states_eV": 0.549, "largest_spin_polarisation_of_a_current_percent": 0, "is_clearly_below_other_sorts_of_order": true, "best_other_order_less_best_altermagnet_meV_per_magnetic_atom": 21}, "structure": {"cell": {"a": 3.996, "c": 12.437}, "sites": [["Hf", "2b", 0, 0, 0.25], ["Fe", "2a", 0, 0, 0], ["Fe", "4f", "1/3", "2/3", 0.0764], ["Ge", "4f", "1/3", "2/3", 0.6226]], "relaxed_in": "r²SCAN", "starting_structure": "a calculated one from the Alexandria database"}, "ground_state": {"method": "r²SCAN", "program": "dft", "energy_above_hull_meV_per_atom": 72, "magnetic_order": "antiferromagnetic"}, "notes_on_the_results": {"notes": ["It is an altermagnet, of g-wave type. No translation or inversion takes one spin's atoms to the other's, but a sixfold screw rotation does. So the two spins' bands are split, with a sign that changes across four surfaces through Γ. Of the orders that were searched, the best that isn't an altermagnet lies 46 meV per Fe higher. An order that alternates from cell to cell is no altermagnet. For each of the 3 distinct ways to double the cell, the one that is most like this order was also run, with no atom moved from this order's own relaxed structure. The lowest of those, which alternates across the (001) planes, lies 21 meV per Fe higher. The energy that is given for the best other order counts the lowest of the doubled cells too.", "The splittings leave out spin–orbit coupling, and are between each band and the same band of the other spin at its k-point. A mean splitting is over a mesh of 1,009 k-points that is skewed to keep off the planes where symmetry allows no splitting. The largest splitting found in the top 1 eV of the filled states is 0.55 eV, between −0.33 and +0.22 eV from the Fermi level, at a point near k = (0.17, 0.01, 0.18). Bands are paired in order of energy, which understates a splitting where they cross. By its symmetry, a current is unpolarised in every direction. Here k is in the reciprocal axes of the conventional cell."]}, "run_times": {"this_property": ["r²SCAN single point with band energies (12 atoms, 588 k-points, bands at 504 k-points, spin-polarised): 35 s on 16 vCPUs (AMD EPYC).", "r²SCAN single point, 4 runs (spin-polarised): from 8 s (12 atoms, 400 k-points) to 86 s (24 atoms, 200 k-points) on 16 vCPUs, summing to 3.0 min.", "Together these used 57 vCPU-minutes."]}}